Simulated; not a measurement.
{"formula": "Li8P2Se", "space_group": "Immm", "property": "relaxed structure and formation energy", "method": {"name": "r²SCAN", "program": "dft", "known_error": "On compounds other than oxides and halides in our tests, it missed measured formation enthalpies by 0.06 eV per atom and volumes by 1.6% on average. Its competing phases and elements may have used any of our builds. Put on one zero, their energies agreed within 0.13 meV per atom in nine of ten, but about one magnetic run in fifty ended in another state."}, "notes": ["A learned potential took the relaxation's first steps, and DFT finished it. No distortion of lower symmetry was looked for, except any that an order of spins or orbitals brings, so the crystal may be unstable against one.", "The hull is built from a list of measured and predicted phases of these elements, in the same method. Most of those were relaxed by a learned potential and then loosely by DFT, which in a few left the potential's cell as it was.", "A label such as Li1 counts that element's sites, in the structure's order.", "The formation energy is relative to bcc Li, black P (measured enthalpies usually start from red P or else from white P, which lies higher) and trigonal Se.", "Our list of phases has no other structure of this formula, so none was compared.", "The gap in r²SCAN is typically 20 to 30% too narrow, by our tests."], "structure": {"cell": {"a": 4.191, "b": 5.978, "c": 12.7}, "sites": [["Li", "4g", 0, 0.2864, 0], ["Li", "4i", 0, 0, 0.1815], ["Li", "8l", 0, 0.2313, 0.3421], ["P", "4j", 0.5, 0, 0.323], ["Se", "2b", 0, 0.5, 0.5]], "relaxed_in": "r²SCAN", "before_relaxation": {"source": "a calculated one from the Alexandria database", "space_group": "Immm", "cell": {"a": 4.201, "b": 6.007, "c": 12.709}, "sites": [["Li", "4g", 0, 0.2876, 0], ["Li", "4i", 0, 0, 0.1787], ["Li", "8l", 0, 0.231, 0.3411], ["P", "4j", 0.5, 0, 0.3227], ["Se", "2b", 0, 0.5, 0.5]]}}, "values": {"formation_energy_eV_per_atom": -0.932, "energy_above_hull_meV_per_atom": 39, "cohesive_energy_eV_per_atom": 2.92, "band_gap_eV": 1.93, "gap_is_direct": true, "least_direct_gap_eV": 1.93, "density_g_per_cm3": 2.05, "volume_Å3_per_atom": 14.46, "magnetic_order": "none", "dimensions_of_bonding": 3, "is_polar": false, "nearest_neighbours_Å": {"Li–Li": 2.46, "Li–P": 2.52, "Li–Se": 2.57}, "neighbours": {"Li1": "7 Li (1 at 2.55, 2 at 2.87 and 4 at 2.90 Å), 2 P at 2.58 Å and 2 Se at 2.71 Å [LiP₂Se₂ tetrahedron, angles 101 to 121°]", "Li2": "8 Li (2 at 2.46, 4 at 2.66 and 2 at 2.87 Å), 4 P (2 at 2.76 and 2 at 2.99 Å) and 2 Se at 3.11 Å", "Li3": "6 Li at 2.46 to 2.90 Å, 3 P (2 at 2.52 and 1 at 2.64 Å) and 1 Se at 2.57 Å [LiP₃Se tetrahedron, angles 104 to 115°]", "P": "12 Li at 2.52 to 2.99 Å [distorted PLi₁₂ anticuboctahedron]", "Se": "12 Li (4 at 2.57, 4 at 2.71 and 4 at 3.11 Å)"}, "lowest_mixture_of_other_formulas": [{"formula": "Li3P", "space_group": "P6_3/mmc", "share_of_atoms": 0.727, "formation_energy_eV_per_atom": -0.799, "structure_is_from": "the Materials Project"}, {"formula": "Li2Se", "space_group": "Fm-3m", "share_of_atoms": 0.273, "formation_energy_eV_per_atom": -1.429, "structure_is_from": "the Materials Project"}], "energy_above_that_mixture_meV_per_atom": 39}, "notes_on_the_results": {"notes": ["Through its 2 P and 2 Se, Li1 shares faces with 2 Li, edges with 6 Li, and corners with 26 Li (Li–P/Se–Li 101 to 180°). Through its 4 P and 2 Se, Li2 shares faces with 8 Li, edges with 7 Li, and corners with 28 Li (Li–P/Se–Li 121 to 180°). Through its 3 P and 1 Se, Li3 shares faces with 3 Li, edges with 6 Li, and corners with 23 Li (Li–P/Se–Li 101 to 180°).", "The relaxed crystal is itself among the listed phases, one from Alexandria.", "No moments survive from a start with parallel spins.", "The band gap is direct, at the zone-boundary point k = (0, 0, 1). The conduction bands are as low at the zone-boundary point k = (0.5, 0, 0.5), to within 0.01 eV. Here k is in the reciprocal axes of the conventional cell."]}, "run_times": {"relaxation_and_ground_state": ["The learned potential PET-MAD, first guess at the structure, which DFT may not use (11 atoms): 9 s on 4 vCPUs (AMD EPYC).", "r²SCAN single point, 2 runs (11 atoms): 6 s (64 k-points, spin-polarised) and 6 s (243 k-points) on 4 vCPUs (Intel Xeon).", "r²SCAN relaxation (11 atoms, 64 k-points, 5 steps): 8 s on 4 vCPUs (Intel Xeon).", "r²SCAN single point with band energies, 2 runs (11 atoms, 64 k-points): 6 s (bands at 80 k-points) and 8 s (bands at 20 k-points) on 4 vCPUs (Intel Xeon).", "Together these used 2.9 vCPU-minutes."]}}